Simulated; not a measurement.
{"formula": "C12H22BN", "space_group": "P2_1", "property": "refractive index and optical absorption", "method": {"name": "r²SCAN+rVV10 by independent particles, moved to HSE06's gap, without excitons, local fields, phonons or spin–orbit coupling", "program": "dft", "known_error": "In our tests on three crystals of molecules or rare-gas atoms the refractive index was 6 to 9% too high, partly because their relaxed cells are denser than the measured ones."}, "notes": ["The onsets rest on HSE06's gap, which is too narrow in such crystals, and leave out excitons, which lower a real edge and so take back much of that error, or reverse it. In our two tests, that gap lay 0.3 and 0.4 eV above the measured edge of absorption.", "Coordinates of k are in the reciprocal axes of the conventional cell.", "The remaining notes are on the crystal's structure and ground state.", "In a crystal of molecules, the gap in r²SCAN+rVV10 was typically 35 to 45% narrower than by G₀W₀ in our tests."], "structure": {"cell": {"a": 6.156, "b": 12.481, "c": 7.324, "beta": 111.33}, "sites": [["C", "2a", 0.0009, 0, 0.2167], ["C", "2a", 0.05, 0.6055, 0.6954], ["C", "2a", 0.0818, 0.3958, 0.7142], ["C", "2a", 0.1401, 0.8407, 0.4226], ["C", "2a", 0.1809, 0.1672, 0.3676], ["C", "2a", 0.2177, 0.336, 0.9031], ["C", "2a", 0.2344, 0.6188, 0.0435], ["C", "2a", 0.2601, 0.6556, 0.8546], ["C", "2a", 0.2693, 0.9916, 0.2811], ["C", "2a", 0.33, 0.426, 0.044], ["C", "2a", 0.3309, 0.8757, 0.3471], ["C", "2a", 0.359, 0.0771, 0.4415], ["H", "2a", 0.0871, 0.5866, 0.5637], ["H", "2a", 0.1075, 0.6673, 0.0782], ["H", "2a", 0.0942, 0.8954, 0.8885], ["H", "2a", 0.0996, 0.2915, 0.9557], ["H", "2a", 0.121, 0.7536, 0.4237], ["H", "2a", 0.1437, 0.4849, 0.316], ["H", "2a", 0.1467, 0.0538, 0.8688], ["H", "2a", 0.1793, 0.8689, 0.5727], ["H", "2a", 0.1994, 0.4153, 0.6375], ["H", "2a", 0.1934, 0.2288, 0.4767], ["H", "2a", 0.2018, 0.207, 0.2415], ["H", "2a", 0.2607, 0.7429, 0.845], ["H", "2a", 0.3229, 0.0127, 0.1594], ["H", "2a", 0.3242, 0.8267, 0.2212], ["H", "2a", 0.3449, 0.2799, 0.8858], ["H", "2a", 0.3959, 0.6182, 0.1711], ["H", "2a", 0.3523, 0.0458, 0.5793], ["H", "2a", 0.3934, 0.4039, 0.1984], ["H", "2a", 0.4234, 0.6263, 0.8459], ["H", "2a", 0.473, 0.4619, 0.0104], ["H", "2a", 0.506, 0.8679, 0.4581], ["H", "2a", 0.4611, 0.6008, 0.5313], ["B", "2a", 0.0033, 0.983, 0.8485], ["N", "2a", 0.1375, 0.5073, 1.007]], "relaxed_in": "r²SCAN+rVV10", "starting_structure": "a measured one from the Crystallography Open Database"}, "values": {"refractive_index_at_long_wavelengths": 1.64, "electronic_permittivity": 2.69, "refractive_index_at_589_nm": 1.66, "refractive_index_at_589_nm_by_polarisation": {"at 32° from a": 1.65, "along b": 1.66, "at 53° from c": 1.66}, "birefringence_at_long_wavelengths": 0.016, "birefringence_at_589_nm": 0.017, "abbe_number": 68, "onset_of_direct_absorption_at_1_per_μm_eV": 7.77, "onset_above_band_gap_eV": 0.07, "onset_of_direct_absorption_at_10_per_μm_eV": 8.03, "direct_absorption_at_589_nm_per_μm": 0, "efficiency_of_an_ideal_solar_cell_0.5_μm_thick_by_direct_absorption_percent": 0.0}, "ground_state": {"method": "r²SCAN+rVV10", "program": "dft", "energy_above_hull_meV_per_atom": 146, "magnetic_order": "none"}, "notes_on_the_results": {"notes": ["Every transition is moved up by 1.03 eV, which makes the least direct gap 7.75 eV, as in HSE06. The band gap in HSE06 is 7.70 eV, and without phonons nothing is absorbed between the two.", "The transition across r²SCAN+rVV10's least direct gap, at a point near k = (0.22, 0, −0.39), is weak: its Kane energy 2|p|²/m is 0.51 eV, as a mean over polarisations. That is summed over the 2 transitions within about 0.03 eV of the lowest. The first transition at that point whose mean Kane energy is 1 eV or more lies 1.24 eV higher.", "Some polarisation reaches 1 per μm at 7.75 eV, and at 7.89 eV all of them do, a spread of 0.14 eV. The first polarisation lies at 31° from c and the last along b, 90° apart.", "Up to 15 eV, the mean ε₂, smoothed by 0.1 eV, has a peak of 4.4 at 12.7 eV.", "The remaining notes are on the crystal's structure and ground state.", "Its volume ends 6% smaller than in the measured structure from which it began. The calculation leaves out thermal and zero-point expansion."]}, "run_times": {"this_property": ["HSE06 single point with band energies (72 atoms, 12 k-points, bands at 8 k-points): 36 s on 16 vCPUs (AMD EPYC).", "r²SCAN+rVV10 single point with independent-particle optics (72 atoms, 40 k-points, 240 bands, k·p interpolation between the k-points): 39 s on 16 vCPUs (AMD EPYC).", "r²SCAN+rVV10 single point with independent-particle optics (72 atoms, 40 k-points, 1 k-point for the optics, 118 empty bands): 28 s on 16 vCPUs (AMD EPYC).", "Together these used 27 vCPU-minutes."]}}